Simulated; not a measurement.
{"formula": "CaLa2Rh4Sn3", "space_group": "P-4m2", "property": "relaxed structure and formation energy", "method": {"name": "r²SCAN", "program": "dft", "known_error": "On alloys and other crystals with few anions or none in our tests, it missed measured formation enthalpies by 0.05 eV per atom and volumes by 1.5% on average. Its competing phases and elements may have used any of our builds. Put on one zero, their energies agreed within 0.13 meV per atom in nine of ten, but about one magnetic run in fifty ended in another state."}, "notes": ["A learned potential took the relaxation's first steps, and DFT finished it. No distortion of lower symmetry was looked for, except any that an order of spins or orbitals brings, so the crystal may be unstable against one.", "The values with spin–orbit coupling rest on a further run, with no atom moved. All the others leave it out.", "The hull is built from a list of measured and predicted phases of these elements, in the same method. Most of those were relaxed by a learned potential and then loosely by DFT, which in a few left the potential's cell as it was.", "In our tests the cohesive energies of 22 transition metals missed by 0.4 eV per atom on average, and a compound carries its elements' errors in proportion.", "The states at the Fermi level are averaged over about 0.1 eV.", "A label such as Rh1 counts that element's sites, in the structure's order.", "Our list of phases has no other structure of this formula, so none was compared.", "r²SCAN puts grey tin, the reference for Sn, about 0.1 eV per atom too far below white tin, the metal (against the real difference in Mehl et al., arXiv:2010.07168). So a metal's formation energy can be about 0.1 eV too high for each Sn atom, as our fit to measured intermetallics also finds, with a wide scatter. That changes its energy above the hull only where elemental Sn is a competing phase."], "values": {"formation_energy_eV_per_atom": -0.759, "energy_above_hull_meV_per_atom": 66, "cohesive_energy_eV_per_atom": 4.91, "band_gap_eV": 0.0, "states_at_fermi_level_per_eV_per_atom": 0.66, "unenhanced_sommerfeld_coefficient_mJ_per_K2_per_mol_of_atoms": 1.55, "density_g_per_cm3": 8.07, "volume_Å3_per_atom": 22.34, "magnetic_order": "none", "formation_energy_with_spin_orbit_eV_per_atom": -0.758, "band_gap_with_spin_orbit_eV": 0.0, "states_at_fermi_level_with_spin_orbit_per_eV_per_atom": 0.66, "dimensions_of_bonding": 3, "is_polar": false, "nearest_neighbours_Å": {"Rh–Sn": 2.61, "Ca–Rh": 2.78, "La–Rh": 3.39}, "neighbours": {"Ca": "4 Rh at 2.78 Å, 4 Sn at 3.13 Å and 4 La at 3.72 Å [distorted cuboctahedron]", "La": "8 Rh (4 at 3.39 and 4 at 3.51 Å), 6 Sn (4 at 3.39 and 2 at 3.72 Å) and 2 Ca at 3.72 Å [1 more Sn at 4.13 Å]", "Rh1 and Rh2": "4 Sn at 2.62 Å, 4 Rh at 3.13 Å and 4 La at 3.51 Å", "Rh3": "3 Sn (1 at 2.61 and 2 at 2.78 Å), 2 Ca at 2.78 Å and 4 La at 3.39 Å", "Sn1": "4 Rh at 2.78 Å, 4 Ca at 3.13 Å and 4 La at 3.72 Å [distorted cuboctahedron]", "Sn2": "5 Rh (1 at 2.61 and 4 at 2.62 Å) and 4 La at 3.39 Å"}, "lowest_mixture_of_other_formulas": [{"formula": "LaRhSn", "space_group": "P-62m", "share_of_atoms": 0.4, "formation_energy_eV_per_atom": -0.937, "structure_is_from": "the Materials Project"}, {"formula": "CaRhSn", "space_group": "Pnma", "share_of_atoms": 0.3, "formation_energy_eV_per_atom": -0.751, "structure_is_from": "OQMD"}, {"formula": "LaRh3Sn2", "space_group": "P6mm", "share_of_atoms": 0.2, "formation_energy_eV_per_atom": -0.762, "structure_is_by_analogy": true}, {"formula": "LaRh2", "space_group": "Fd-3m", "share_of_atoms": 0.1, "formation_energy_eV_per_atom": -0.731, "structure_is_from": "the Materials Project"}], "energy_above_that_mixture_meV_per_atom": 66}, "structure": {"cell": {"a": 4.42, "c": 11.434}, "sites": [["Ca", "1a", 0, 0, 0], ["La", "2g", 0, 0.5, 0.262], ["Rh", "1c", 0.5, 0.5, 0.5], ["Rh", "1d", 0, 0, 0.5], ["Rh", "2g", 0, 0.5, 0.8518], ["Sn", "1b", 0.5, 0.5, 0], ["Sn", "2g", 0, 0.5, 0.6232]], "relaxed_in": "r²SCAN", "before_relaxation": {"source": "a calculated one from the Alexandria database", "space_group": "P-4m2", "cell": {"a": 4.429, "c": 11.569}, "sites": [["Ca", "1a", 0, 0, 0], ["La", "2g", 0, 0.5, 0.2623], ["Rh", "1c", 0.5, 0.5, 0.5], ["Rh", "1d", 0, 0, 0.5], ["Rh", "2g", 0, 0.5, 0.8512], ["Sn", "1b", 0.5, 0.5, 0], ["Sn", "2g", 0, 0.5, 0.624]]}}, "notes_on_the_results": {"notes": ["The formation energy is relative to fcc Ca, double hcp La, fcc Rh and grey Sn.", "No lower state came from starting with parallel or opposed spins."]}, "run_times": {"relaxation_and_ground_state": ["The learned potential PET-MAD, first guess at the structure, which DFT may not use (10 atoms): 18 s on 4 vCPUs (AMD EPYC).", "r²SCAN single point, 11 runs: from 11 s (10 atoms, 144 k-points, light settings) to 38 s (20 atoms, 72 k-points, spin-polarised, light settings) on 4 vCPUs, summing to 4.8 min.", "r²SCAN single point (20 atoms, 72 k-points, spin-polarised, light settings): 20 s on 16 vCPUs (AMD EPYC).", "r²SCAN relaxation (10 atoms, 196 k-points, 5 steps): 14 s on 16 vCPUs (AMD EPYC).", "r²SCAN single point with band energies (10 atoms, 196 k-points, bands at 121 k-points): 20 s on 16 vCPUs (AMD EPYC).", "r²SCAN single point with density of states (10 atoms, 147 k-points, 1,176-point k-mesh for the density of states): 18 s on 16 vCPUs (AMD EPYC).", "r²SCAN+SOC single point with density of states (10 atoms, 147 k-points, 1,176-point k-mesh for the density of states): 55 s on 16 vCPUs (AMD EPYC).", "Together these used 54 vCPU-minutes."]}}